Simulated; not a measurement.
{"series": "Core levels of the products of the adsorption of ZrCp(NMe2)3 on the hydroxylated (100) faces of Si and Ge", "what_changes": "the share of Ge", "about": "These values are gathered from the members' own records, and the series may have further members that aren't given here. A pair of members is compared in the methods that have both. The methods disagree on it if two put it in opposite orders, each by more than any stated margin, and it's otherwise too close to tell if one is within that margin. Signs are counted likewise. A percentage is null where the mean size is within the margin. Agreement between methods doesn't show that they're right.", "quantities": [{"quantity": "Zr 3d5/2 binding energy from the clean face's vacuum level, in eV", "methods_and_checks": ["Plane-wave PAW DFT in VASP 6.6.1, as the difference of total energies with and without a core hole, corrected on a surface for the hole's periodic images. Each functional takes the same structure, which r²SCAN+rVV10 in our DFT code relaxed, mostly from a learned potential's proposal. Each element's binding energies are tied to one measured line, so the functionals' agreement on their size shows little, and it's their changes between members that test them. The runs have a frozen core, and on our test molecules r²SCAN's 2p shifts of Al, Si, P and S were on average 6 to 7% larger than all-electron PySCF's, by up to 0.6 eV, and some metals' were off by as large a share or more. A small shift whose initial- and final-state parts nearly cancel can be off by a larger one. A member with unlike atoms of an element gives the sort that its note names. Unless the quantity names an element, that atom can be of another element from one member to the next, as the one that binds comes first. Outside metals each face has its own zero, its vacuum level, so a change of binding energy between faces includes that of their potentials, and spectra wouldn't show it as it stands. Members can differ in their site and coverage, and their own records have the known errors."], "members": [{"member": "Si(100)-(2×1), with one OH and one H on each dimer, and every OH on the same side of the row", "note": "3d5/2 of Zr in C11H24N3Zr, bonded to 3 N and 5 C, and to O of the surface; its own record has a doubt; its sort is unchecked against measurements. Its energy was slow to settle, probably as electrons drifted into a level that the hole pulls down, so every functional's value may include some or all of that transfer.", "HSE06": 185.38, "PBEsol": 185.09}, {"member": "Si₀.₅Ge₀.₅(100), with OH on each dimer's Si and H on its Ge, on alternate sides of the row", "note": "3d5/2 of Zr in C11H24N3Zr, bonded to 3 N and 5 C, and to O of the surface; its own record has a doubt; its sort is unchecked against measurements. Its energy was slow to settle, probably as electrons drifted into a level that the hole pulls down, so every functional's value may include some or all of that transfer.", "HSE06": 185.14, "PBEsol": 184.83}]}, {"quantity": "shift from free ZrCp(NMe2)3's Zr bonded to 3 N and 5 C, in eV", "methods_and_checks": ["Plane-wave PAW DFT in VASP 6.6.1, as the difference of total energies with and without a core hole, corrected on a surface for the hole's periodic images. Each functional takes the same structure, which r²SCAN+rVV10 in our DFT code relaxed, mostly from a learned potential's proposal. Each element's binding energies are tied to one measured line, so the functionals' agreement on their size shows little, and it's their changes between members that test them. The runs have a frozen core, and on our test molecules r²SCAN's 2p shifts of Al, Si, P and S were on average 6 to 7% larger than all-electron PySCF's, by up to 0.6 eV, and some metals' were off by as large a share or more. A small shift whose initial- and final-state parts nearly cancel can be off by a larger one. A member with unlike atoms of an element gives the sort that its note names. Unless the quantity names an element, that atom can be of another element from one member to the next, as the one that binds comes first. Outside metals each face has its own zero, its vacuum level, so a change of binding energy between faces includes that of their potentials, and spectra wouldn't show it as it stands. Members can differ in their site and coverage, and their own records have the known errors."], "members": [{"member": "Si(100)-(2×1), with one OH and one H on each dimer, and every OH on the same side of the row", "note": "3d5/2 of Zr in C11H24N3Zr, bonded to 3 N and 5 C, and to O of the surface; counted from free ZrCp(NMe2)3's Zr bonded to 3 N and 5 C; its own record has a doubt; its sort is unchecked against measurements. Its energy was slow to settle, probably as electrons drifted into a level that the hole pulls down, so every functional's value may include some or all of that transfer.", "HSE06": -0.02, "PBEsol": -0.1}, {"member": "Si₀.₅Ge₀.₅(100), with OH on each dimer's Si and H on its Ge, on alternate sides of the row", "note": "3d5/2 of Zr in C11H24N3Zr, bonded to 3 N and 5 C, and to O of the surface; counted from free ZrCp(NMe2)3's Zr bonded to 3 N and 5 C; its own record has a doubt; its sort is unchecked against measurements. Its energy was slow to settle, probably as electrons drifted into a level that the hole pulls down, so every functional's value may include some or all of that transfer.", "HSE06": -0.26, "PBEsol": -0.36}]}, {"quantity": "N 1s binding energy from the clean face's vacuum level, in eV", "methods_and_checks": ["Plane-wave PAW DFT in VASP 6.6.1, as the difference of total energies with and without a core hole, corrected on a surface for the hole's periodic images. Each functional takes the same structure, which r²SCAN+rVV10 in our DFT code relaxed, mostly from a learned potential's proposal. Each element's binding energies are tied to one measured line, so the functionals' agreement on their size shows little, and it's their changes between members that test them. The runs have a frozen core, and on our test molecules r²SCAN's 2p shifts of Al, Si, P and S were on average 6 to 7% larger than all-electron PySCF's, by up to 0.6 eV, and some metals' were off by as large a share or more. A small shift whose initial- and final-state parts nearly cancel can be off by a larger one. A member with unlike atoms of an element gives the sort that its note names. Unless the quantity names an element, that atom can be of another element from one member to the next, as the one that binds comes first. Outside metals each face has its own zero, its vacuum level, so a change of binding energy between faces includes that of their potentials, and spectra wouldn't show it as it stands. Members can differ in their site and coverage, and their own records have the known errors."], "members": [{"member": "Si(100)-(2×1), with one OH and one H on each dimer, and every OH on the same side of the row", "note": "1s of N in C11H24N3Zr, bonded to 2 C and Zr; its sort is unchecked against measurements", "r²SCAN": 402.1, "HSE06": 402.13, "PBEsol": 402.25}, {"member": "Si₀.₅Ge₀.₅(100), with OH on each dimer's Si and H on its Ge, on alternate sides of the row", "note": "1s of N in C11H24N3Zr, bonded to 2 C and Zr; its sort is unchecked against measurements", "r²SCAN": 401.75, "HSE06": 401.74, "PBEsol": 401.9}], "agreement": {"margin": 0.1, "all methods": {"on_each_member's_sign": {"agree": 2, "disagree": 0}, "on_each_pair's_order": {"agree": 1, "disagree": 0}}, "HSE06 against r²SCAN": {"on_each_member's_sign": {"agree": 2, "disagree": 0}, "on_each_pair's_order": {"agree": 1, "disagree": 0}, "mean_difference": 0.01, "mean_absolute_difference_as_percent_of_the_mean_size": 0.0, "mean_absolute_difference_in_changes_between_members_as_percent_of_their_mean_size": 11.4}, "PBEsol against r²SCAN": {"on_each_member's_sign": {"agree": 2, "disagree": 0}, "on_each_pair's_order": {"agree": 1, "disagree": 0}, "mean_difference": 0.15, "mean_absolute_difference_as_percent_of_the_mean_size": 0.0, "mean_absolute_difference_in_changes_between_members_as_percent_of_their_mean_size": 0.0}}}, {"quantity": "shift from free ZrCp(NMe2)3's N bonded to 2 C and Zr, in eV", "methods_and_checks": ["Plane-wave PAW DFT in VASP 6.6.1, as the difference of total energies with and without a core hole, corrected on a surface for the hole's periodic images. Each functional takes the same structure, which r²SCAN+rVV10 in our DFT code relaxed, mostly from a learned potential's proposal. Each element's binding energies are tied to one measured line, so the functionals' agreement on their size shows little, and it's their changes between members that test them. The runs have a frozen core, and on our test molecules r²SCAN's 2p shifts of Al, Si, P and S were on average 6 to 7% larger than all-electron PySCF's, by up to 0.6 eV, and some metals' were off by as large a share or more. A small shift whose initial- and final-state parts nearly cancel can be off by a larger one. A member with unlike atoms of an element gives the sort that its note names. Unless the quantity names an element, that atom can be of another element from one member to the next, as the one that binds comes first. Outside metals each face has its own zero, its vacuum level, so a change of binding energy between faces includes that of their potentials, and spectra wouldn't show it as it stands. Members can differ in their site and coverage, and their own records have the known errors."], "members": [{"member": "Si(100)-(2×1), with one OH and one H on each dimer, and every OH on the same side of the row", "note": "1s of N in C11H24N3Zr, bonded to 2 C and Zr; counted from free ZrCp(NMe2)3's N bonded to 2 C and Zr (the mean of 3 such atoms, at 402.79 eV in r²SCAN, which lie from 402.59 to 402.92); its sort is unchecked against measurements", "r²SCAN": -0.7, "HSE06": -0.68, "PBEsol": -0.74}, {"member": "Si₀.₅Ge₀.₅(100), with OH on each dimer's Si and H on its Ge, on alternate sides of the row", "note": "1s of N in C11H24N3Zr, bonded to 2 C and Zr; counted from free ZrCp(NMe2)3's N bonded to 2 C and Zr (the mean of 3 such atoms, at 402.79 eV in r²SCAN, which lie from 402.59 to 402.92); its sort is unchecked against measurements", "r²SCAN": -1.05, "HSE06": -1.07, "PBEsol": -1.09}], "agreement": {"margin": 0.1, "all methods": {"on_each_member's_sign": {"agree": 2, "disagree": 0}, "on_each_pair's_order": {"agree": 1, "disagree": 0}}, "HSE06 against r²SCAN": {"on_each_member's_sign": {"agree": 2, "disagree": 0}, "on_each_pair's_order": {"agree": 1, "disagree": 0}, "mean_difference": 0.0, "mean_absolute_difference_as_percent_of_the_mean_size": 2.3, "mean_absolute_difference_in_changes_between_members_as_percent_of_their_mean_size": 11.4}, "PBEsol against r²SCAN": {"on_each_member's_sign": {"agree": 2, "disagree": 0}, "on_each_pair's_order": {"agree": 1, "disagree": 0}, "mean_absolute_difference_as_percent_of_the_mean_size": 4.6, "mean_absolute_difference_in_changes_between_members_as_percent_of_their_mean_size": 0.0}}}, {"quantity": "C 1s binding energy from the clean face's vacuum level, in eV", "methods_and_checks": ["Plane-wave PAW DFT in VASP 6.6.1, as the difference of total energies with and without a core hole, corrected on a surface for the hole's periodic images. Each functional takes the same structure, which r²SCAN+rVV10 in our DFT code relaxed, mostly from a learned potential's proposal. Each element's binding energies are tied to one measured line, so the functionals' agreement on their size shows little, and it's their changes between members that test them. The runs have a frozen core, and on our test molecules r²SCAN's 2p shifts of Al, Si, P and S were on average 6 to 7% larger than all-electron PySCF's, by up to 0.6 eV, and some metals' were off by as large a share or more. A small shift whose initial- and final-state parts nearly cancel can be off by a larger one. A member with unlike atoms of an element gives the sort that its note names. Unless the quantity names an element, that atom can be of another element from one member to the next, as the one that binds comes first. Outside metals each face has its own zero, its vacuum level, so a change of binding energy between faces includes that of their potentials, and spectra wouldn't show it as it stands. Members can differ in their site and coverage, and their own records have the known errors."], "members": [{"member": "Si(100)-(2×1), with one OH and one H on each dimer, and every OH on the same side of the row", "note": "1s of C in C11H24N3Zr, bonded to 3 H and N; the mean of 2 at 289.33 and 4 at 290.38 in r²SCAN; its sort is unchecked against measurements", "r²SCAN": 290.03, "HSE06": 290.06, "PBEsol": 289.93}, {"member": "Si₀.₅Ge₀.₅(100), with OH on each dimer's Si and H on its Ge, on alternate sides of the row", "note": "1s of C in C11H24N3Zr, bonded to 3 H and N; its sort is unchecked against measurements", "r²SCAN": 290.14, "HSE06": 290.16, "PBEsol": 290.11}], "agreement": {"margin": 0.1, "all methods": {"on_each_member's_sign": {"agree": 2, "disagree": 0}, "on_each_pair's_order": {"agree": 0, "disagree": 0, "too_close_to_tell": 1}}, "HSE06 against r²SCAN": {"on_each_member's_sign": {"agree": 2, "disagree": 0}, "on_each_pair's_order": {"agree": 0, "disagree": 0, "too_close_to_tell": 1}, "mean_difference": 0.025, "mean_absolute_difference_as_percent_of_the_mean_size": 0.0, "mean_absolute_difference_in_changes_between_members_as_percent_of_their_mean_size": 9.1}, "PBEsol against r²SCAN": {"on_each_member's_sign": {"agree": 2, "disagree": 0}, "on_each_pair's_order": {"agree": 1, "disagree": 0}, "mean_difference": -0.065, "mean_absolute_difference_as_percent_of_the_mean_size": 0.0, "mean_absolute_difference_in_changes_between_members_as_percent_of_their_mean_size": 63.6}}}, {"quantity": "shift from free ZrCp(NMe2)3's C bonded to 3 H and N, in eV", "methods_and_checks": ["Plane-wave PAW DFT in VASP 6.6.1, as the difference of total energies with and without a core hole, corrected on a surface for the hole's periodic images. Each functional takes the same structure, which r²SCAN+rVV10 in our DFT code relaxed, mostly from a learned potential's proposal. Each element's binding energies are tied to one measured line, so the functionals' agreement on their size shows little, and it's their changes between members that test them. The runs have a frozen core, and on our test molecules r²SCAN's 2p shifts of Al, Si, P and S were on average 6 to 7% larger than all-electron PySCF's, by up to 0.6 eV, and some metals' were off by as large a share or more. A small shift whose initial- and final-state parts nearly cancel can be off by a larger one. A member with unlike atoms of an element gives the sort that its note names. Unless the quantity names an element, that atom can be of another element from one member to the next, as the one that binds comes first. Outside metals each face has its own zero, its vacuum level, so a change of binding energy between faces includes that of their potentials, and spectra wouldn't show it as it stands. Members can differ in their site and coverage, and their own records have the known errors."], "members": [{"member": "Si(100)-(2×1), with one OH and one H on each dimer, and every OH on the same side of the row", "note": "1s of C in C11H24N3Zr, bonded to 3 H and N; the mean of 2 at -1.48 and 4 at -0.43 in r²SCAN; counted from free ZrCp(NMe2)3's C bonded to 3 H and N; its sort is unchecked against measurements", "r²SCAN": -0.78, "HSE06": -0.74, "PBEsol": -0.87}, {"member": "Si₀.₅Ge₀.₅(100), with OH on each dimer's Si and H on its Ge, on alternate sides of the row", "note": "1s of C in C11H24N3Zr, bonded to 3 H and N; counted from free ZrCp(NMe2)3's C bonded to 3 H and N; its sort is unchecked against measurements", "r²SCAN": -0.67, "HSE06": -0.65, "PBEsol": -0.69}], "agreement": {"margin": 0.1, "all methods": {"on_each_member's_sign": {"agree": 2, "disagree": 0}, "on_each_pair's_order": {"agree": 0, "disagree": 0, "too_close_to_tell": 1}}, "HSE06 against r²SCAN": {"on_each_member's_sign": {"agree": 2, "disagree": 0}, "on_each_pair's_order": {"agree": 0, "disagree": 0, "too_close_to_tell": 1}, "mean_difference": 0.03, "mean_absolute_difference_as_percent_of_the_mean_size": 4.1, "mean_absolute_difference_in_changes_between_members_as_percent_of_their_mean_size": 18.2}, "PBEsol against r²SCAN": {"on_each_member's_sign": {"agree": 2, "disagree": 0}, "on_each_pair's_order": {"agree": 1, "disagree": 0}, "mean_difference": -0.055, "mean_absolute_difference_as_percent_of_the_mean_size": 7.6, "mean_absolute_difference_in_changes_between_members_as_percent_of_their_mean_size": 63.6}}}, {"quantity": "shift from free ZrCp(NMe2)3's C bonded to H, 2 C and Zr, in eV", "methods_and_checks": ["Plane-wave PAW DFT in VASP 6.6.1, as the difference of total energies with and without a core hole, corrected on a surface for the hole's periodic images. Each functional takes the same structure, which r²SCAN+rVV10 in our DFT code relaxed, mostly from a learned potential's proposal. Each element's binding energies are tied to one measured line, so the functionals' agreement on their size shows little, and it's their changes between members that test them. The runs have a frozen core, and on our test molecules r²SCAN's 2p shifts of Al, Si, P and S were on average 6 to 7% larger than all-electron PySCF's, by up to 0.6 eV, and some metals' were off by as large a share or more. A small shift whose initial- and final-state parts nearly cancel can be off by a larger one. A member with unlike atoms of an element gives the sort that its note names. Unless the quantity names an element, that atom can be of another element from one member to the next, as the one that binds comes first. Outside metals each face has its own zero, its vacuum level, so a change of binding energy between faces includes that of their potentials, and spectra wouldn't show it as it stands. Members can differ in their site and coverage, and their own records have the known errors."], "members": [{"member": "Si(100)-(2×1), with one OH and one H on each dimer, and every OH on the same side of the row", "note": "1s of C in C11H24N3Zr, bonded to H, 2 C and Zr; counted from free ZrCp(NMe2)3's C bonded to H, 2 C and Zr; its sort is unchecked against measurements", "r²SCAN": -0.35, "HSE06": -0.35, "PBEsol": -0.39}, {"member": "Si₀.₅Ge₀.₅(100), with OH on each dimer's Si and H on its Ge, on alternate sides of the row", "note": "1s of C in C11H24N3Zr, bonded to H, 2 C and Zr; counted from free ZrCp(NMe2)3's C bonded to H, 2 C and Zr; its sort is unchecked against measurements", "r²SCAN": -0.53, "HSE06": -0.54, "PBEsol": -0.57}], "agreement": {"margin": 0.1, "all methods": {"on_each_member's_sign": {"agree": 2, "disagree": 0}, "on_each_pair's_order": {"agree": 1, "disagree": 0}}, "HSE06 against r²SCAN": {"on_each_member's_sign": {"agree": 2, "disagree": 0}, "on_each_pair's_order": {"agree": 1, "disagree": 0}, "mean_difference": -0.005, "mean_absolute_difference_as_percent_of_the_mean_size": 1.1, "mean_absolute_difference_in_changes_between_members_as_percent_of_their_mean_size": 5.6}, "PBEsol against r²SCAN": {"on_each_member's_sign": {"agree": 2, "disagree": 0}, "on_each_pair's_order": {"agree": 1, "disagree": 0}, "mean_absolute_difference_as_percent_of_the_mean_size": 9.1, "mean_absolute_difference_in_changes_between_members_as_percent_of_their_mean_size": 0.0}}}]}